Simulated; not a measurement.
{"formula": "Cu2MnTiS4", "space_group": "I-42m", "property": "relaxed structure and formation energy", "method": {"name": "r²SCAN", "program": "dft", "known_error": "On compounds other than oxides and halides in our tests, it missed measured formation enthalpies by 0.06 eV per atom and volumes by 1.6% on average. Its competing phases and elements may have used any of our builds. Put on one zero, their energies agreed within 0.13 meV per atom in nine of ten, but about one magnetic run in fifty ended in another state."}, "notes": ["A learned potential took the relaxation's first steps, and DFT finished it. No distortion of lower symmetry was looked for, except any that an order of spins or orbitals brings, so the crystal may be unstable against one.", "The hull is built from a list of measured and predicted phases of these elements, in the same method. Most of those were relaxed by a learned potential and then loosely by DFT, which in a few left the potential's cell as it was.", "In our tests the cohesive energies of 22 transition metals missed by 0.4 eV per atom on average, and a compound carries its elements' errors in proportion.", "Our list of phases has no other structure of this formula, so none was compared.", "Its gap is called direct or indirect in the zone of the magnetic cell, which is twice as large as the crystal's primitive cell and folds its bands.", "r²SCAN can choose the wrong magnetic order, or give one to a crystal that really has none."], "caution": "Some of these results are doubtful; see the notes after them.", "values": {"formation_energy_eV_per_atom": -0.946, "energy_above_hull_meV_per_atom": 36, "cohesive_energy_eV_per_atom": 4.39, "band_gap_eV": 1.01, "gap_is_direct": true, "least_direct_gap_eV": 1.01, "density_g_per_cm3": 3.86, "volume_Å3_per_atom": 19.25, "magnetic_order": "antiferromagnetic", "kind_of_order_is_decided_in_this_method": true, "net_moment_μB_per_formula_unit": 0.0, "dimensions_of_bonding": 3, "is_polar": false, "nearest_neighbours_Å": {"Ti–S": 2.29, "Cu–S": 2.3, "Mn–S": 2.4}, "neighbours": {"Cu": "4 S at 2.30 Å [CuS₄ tetrahedron]", "Mn": "4 S at 2.40 Å [MnS₄ tetrahedron]", "Ti": "4 S at 2.29 Å [TiS₄ tetrahedron]", "S": "1 Ti at 2.29 Å, 2 Cu at 2.30 Å and 1 Mn at 2.40 Å"}, "shortest_distances_of_other_pairs_Å": {"Cu–Mn": 3.77, "Cu–Ti": 3.77, "Cu–Cu": 3.82, "Mn–Ti": 3.82}, "lowest_mixture_of_other_formulas": [{"formula": "Cu4TiS4", "space_group": "I-42m", "share_of_atoms": 0.45, "formation_energy_eV_per_atom": -0.729, "structure_is_from": "the Materials Project"}, {"formula": "Cu2MnTi3S8", "space_group": "R-3m", "share_of_atoms": 0.35, "formation_energy_eV_per_atom": -1.228, "structure_is_from": "the Materials Project"}, {"formula": "MnS", "space_group": "F-43m", "share_of_atoms": 0.2, "formation_energy_eV_per_atom": -1.12, "structure_is_from": "the Materials Project"}], "energy_above_that_mixture_meV_per_atom": 36}, "structure": {"cell": {"a": 5.406, "c": 10.54}, "sites": [["Cu", "4d", 0, 0.5, 0.25], ["Mn", "2a", 0, 0, 0], ["Ti", "2b", 0, 0, 0.5], ["S", "8i", 0.2414, 0.2414, 0.3708]], "relaxed_in": "r²SCAN", "before_relaxation": {"source": "a calculated one from the Alexandria database", "space_group": "I-42m", "cell": {"a": 5.407, "c": 10.633}, "sites": [["Cu", "4d", 0, 0.5, 0.25], ["Mn", "2a", 0, 0, 0], ["Ti", "2b", 0, 0, 0.5], ["S", "8i", 0.2438, 0.2438, 0.372]]}}, "notes_on_the_results": {"notes": ["Through its 4 S, Cu shares corners with 4 Cu (Cu–S–Cu 113°), 4 Mn and 4 Ti. Through its 4 S, Mn shares corners with 8 Cu and 4 Ti. Through its 4 S, Ti shares corners with 8 Cu and 4 Mn.", "The formation energy is relative to fcc Cu, antiferromagnetic δ-Mn (lower in r²SCAN than its usual form), ω-Ti (lower in r²SCAN than its usual form) and orthorhombic S₈.", "The MnS in the mixture lies 45 meV per atom below its usual form, which is in space group Fm-3m (COD 9008675).", "Without a U, the gap in r²SCAN of a compound with moments on an open d shell can be several times too narrow."]}, "run_times": {"relaxation_and_ground_state": ["The learned potential PET-OMat, first guess at the structure, which DFT may not use (8 atoms): 9 s on 4 vCPUs (AMD EPYC).", "r²SCAN single point, 7 runs (spin-polarised): from 12 s (8 atoms, 75 k-points) to 28 s (16 atoms, 64 k-points, light settings) on 4 vCPUs (AMD EPYC), summing to 2.2 min.", "r²SCAN single point, 2 runs (16 atoms, spin-polarised): 14 s (64 k-points, light settings) and 20 s (128 k-points) on 16 vCPUs (AMD EPYC).", "r²SCAN relaxation (8 atoms, 147 k-points, spin-polarised, 5 steps): 24 s on 4 vCPUs (AMD EPYC).", "r²SCAN single point with band energies, 2 runs (16 atoms, 128 k-points, spin-polarised): 32 s (bands at 53 k-points) and 32 s (bands at 11 k-points) on 16 vCPUs (AMD EPYC).", "Together these used 37 vCPU-minutes."]}}